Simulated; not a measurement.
{"formula": "YPO4", "space_group": "I4_1/amd", "property": "Seebeck coefficient against doping and temperature", "of": {"carriers": "electrons"}, "method": {"name": "Boltzmann equation at a constant relaxation time, on r²SCAN's bands with spin–orbit coupling", "program": "The DFT code and BoltzTraP2 26.3.1"}, "notes": ["BoltzTraP2 interpolated the bands from 167 k-points that symmetry leaves distinct, and misses further points near the edges by about 2 meV.", "Each mass is that of one parabolic band with as many electrons and the same conductivity or Seebeck coefficient.", "The values without an axis are for grains of all orientations side by side.", "While one sign of carrier conducts, the coefficient depends on how the relaxation time changes with energy, and not on its length. The second set of values has scattering in proportion to the density of states, which in doped crystals missed measurements by more, nearly always falling short, and sometimes had the wrong sign.", "Doping only moves the Fermi level in the static crystal's bands, which is crude at 10²¹ per cm³. Phonon drag and polarons are left out, and whether the crystal can be so doped or so heated isn't calculated.", "The remaining notes are on the crystal's structure and ground state.", "The gap in r²SCAN is typically 20 to 30% too narrow, by our tests."], "caution": "Some of these results are doubtful; see the notes after them.", "structure": {"origin_choice": 2, "cell": {"a": 6.904, "c": 6.026}, "sites": [["Y", "4a", 0, 0.75, 0.125], ["P", "4b", 0, 0.25, 0.375], ["O", "16h", 0, 0.0754, 0.2157]], "relaxed_in": "r²SCAN", "starting_structure": "a measured one from the Crystallography Open Database"}, "values": {"net_doping_per_cm3": [1e+18, 1e+19, 1e+20, 1e+21], "seebeck_coefficient_microvolt_per_K": {"300 K": [-685, -487, -292, -118], "600 K": [-774, -576, -378, -189], "900 K": [-819, -621, -423, -229]}, "seebeck_coefficient_with_scattering_by_density_of_states_microvolt_per_K": {"300 K": [-621, -423, -232, -72], "600 K": [-718, -520, -324, -143], "900 K": [-776, -578, -381, -192]}, "seebeck_coefficient_by_axis_microvolt_per_K": {"a": {"300 K": [-685, -487, -292, -119], "600 K": [-778, -580, -383, -195], "900 K": [-827, -629, -431, -237]}, "c": {"300 K": [-685, -487, -292, -118], "600 K": [-762, -564, -366, -173], "900 K": [-796, -597, -399, -201]}}, "conductivity_over_relaxation_time_1e18_per_ohm_m_s": {"300 K": [0.016, 0.16, 1.6, 14], "600 K": [0.013, 0.13, 1.3, 12], "900 K": [0.011, 0.11, 1.1, 11]}, "conductivity_over_relaxation_time_by_axis_1e18_per_ohm_m_s": {"a": {"300 K": [0.017, 0.17, 1.7, 16], "600 K": [0.015, 0.15, 1.5, 14], "900 K": [0.013, 0.13, 1.3, 13]}, "c": {"300 K": [0.013, 0.13, 1.3, 12], "600 K": [0.01, 0.1, 1.0, 9.4], "900 K": [0.0083, 0.083, 0.82, 7.6]}}, "fermi_level_above_the_conduction_band_bottom_eV": {"300 K": [-0.14, -0.08, -0.02, 0.07], "600 K": [-0.34, -0.22, -0.1, 0.04], "900 K": [-0.56, -0.39, -0.21, -0.01]}, "conductivity_mass_in_electron_masses": {"300 K": [1.8, 1.8, 1.8, 2.0], "600 K": [2.1, 2.1, 2.1, 2.3], "900 K": [2.5, 2.5, 2.5, 2.6]}, "seebeck_mass_in_electron_masses": {"300 K": [4.4, 4.4, 4.4, 4.4], "600 K": [4.4, 4.4, 4.4, 4.4], "900 K": [4.2, 4.2, 4.2, 4.1]}, "highest_power_factor_over_relaxation_time_1e10_W_per_m_K2_s": {"300 K": 21, "600 K": 44, "900 K": 57}, "doping_at_that_power_factor_per_cm3": {"300 K": 6e+20, "600 K": 1e+21, "900 K": 1e+21}, "seebeck_coefficient_at_that_power_factor_microvolt_per_K": {"300 K": -149, "600 K": -189, "900 K": -229}, "gap_of_these_bands_eV": 6.59}, "ground_state": {"method": "r²SCAN", "program": "dft", "energy_above_hull_meV_per_atom": 0, "magnetic_order": "none"}, "notes_on_the_results": {"notes": ["The bands have a gap of 6.59 eV, against a gap of 6.59 eV without spin–orbit coupling.", "Within 0.3 eV of their bottom, the conduction bands have minima at a point near k = (0.35, 0.35, 0) (4 valleys). Here k is in the reciprocal axes of the conventional cell. Valleys with a barrier of under 15 meV between them count as one.", "The highest power factor is sought among the dopings of 10¹⁷ to 10²¹ per cm³ that give the coefficient the carriers' own sign, and leave the Fermi level within 0.5 eV of the gap. At 600 and 900 K it is still rising at one of those limits.", "The remaining notes are on the crystal's structure and ground state.", "Learned potentials relaxed some other structures of this formula and put them higher, and DFT didn't calculate them, so one may still be lower."], "on_the_method": {"known_error": "In our only tests with gaps over 1 eV in r²SCAN, on three oxides and TiCoSb, whose gaps reach 2.2 eV, it fell short of all 14 measured coefficients, typically by a third."}}, "run_times": {"this_property": ["r²SCAN+SOC single point with band energies, 3 runs (12 atoms, 4×4×4 k-mesh): from 7 s (bands at 18 k-points) to 19 s (bands at 153 k-points) on 16 vCPUs (AMD EPYC), summing to 35 s.", "BoltzTraP2, band interpolation and Boltzmann transport (12 atoms, 11 bands, 167 irreducible k-points): 8 s on 4 vCPUs (Intel Xeon).", "BoltzTraP2, band interpolation and search for valleys (12 atoms, 11 bands, 167 irreducible k-points): 3 s on 4 vCPUs (Intel Xeon).", "Together these used 10 vCPU-minutes."]}}